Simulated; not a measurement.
{"material": "amorphous SiO₂/largely crystalline HfO₂ with an oxide layer of 75% C and 25% Lu", "family": "dipole layers between amorphous silica and largely crystalline hafnia", "design": {"dopant": "Lu", "codopant": "C", "share": 75}, "added_cations_1e14_per_cm2": {"C": 5.44, "Lu": 1.81}, "method": "Learned potentials made this structure. NEP89 quenched the two films, and PET-MAD relaxed them, and then, with every mass set to 25 u, melted the middle of the stack at 5000 K, held it at 3200 K for 4.5 ps, cooled it to 1400 K in 9 ps and then to 100 K, and relaxed it. r²SCAN at 500 eV (PAW, Γ point, dipole correction) then relaxed it for up to 12 steps, towards 0.12 eV/Å. Atoms tagged 0 stayed where the potentials put them, and those tagged 2 moved as one body. The undoped stacks' and crystalline oxides' values were calculated beforehand in the DFT code, with the same PAW files. A threshold shift is the vacuum step of a blank, which is the same stack with a layer of HfO₂, less this stack's. In trials with C alone, no chain of bonds joined the silica to the hafnia in 12 of 16 cells. The shift of such a cell is that of two separate faces with the oxide between them, and not of a bonded gate stack. About half of the carbon was free CO₂.", "check_against_measurements": "This method missed its check: for six elements, differences between mean shifts were 0.32 V off, where 0.25 was allowed and predicting no change gives 0.44. That supports a large change's direction, and not its size. The other quantities are unchecked. No measured shift was compared for C. No measured shift was compared for Lu.", "limits": "There is no silicon channel, gate metal or fixed charge, and the layer was put at the interface by hand. The potentials have no explicit long-range electrostatics. PET-MAD's energies favour large dipoles more than r²SCAN's do, so it probably exaggerates differences between layers. The slab's free faces can set its gap. The melt's height is fixed by an assumed volume for each oxide, which the added thickness mostly repeats.", "note": "This is one small glass. Its step scatters from glass to glass by 0.6 to 1.2 V, depending on the layer, so only the mean of many is a prediction. A state's shares are as the DFT code divides it among the atoms, and another division would give other shares.", "zero_of_the_shifts": "The blank only adds HfO₂ to HfO₂, which should shift nothing, yet its vacuum step lies 0.26 ± 0.05 V from that of the stack with no layer, for an unknown cause. So the zero of these shifts is unsure by about that much, and those from the blank were mostly more negative than the measured ones.", "threshold_shift_of_all_cells_V": {"mean": -0.466, "standard_error": 0.112, "cells": 119, "mean_from_the_stack_with_no_layer": -0.196}, "r2SCAN": {"vacuum_step_hafnia_less_silica_eV": -1.244, "slab_gap_eV": 4.513, "highest_filled_state_shares": {"Si": 0.0, "O": 0.95, "Hf": 0.05, "C": 0.0, "Lu": 0.0}, "lowest_empty_state_shares": {"Si": 0.0, "O": 0.4, "Hf": 0.58, "C": 0.01, "Lu": 0.0}, "threshold_shift_V": -0.778, "largest_force_left_eV_per_angstrom": 0.092, "dopants": {"C": {"effective_coordination_number": 2.41, "oxygen_bond_angstrom": 1.218, "share_of_its_oxygens_on_Si": 0.27, "share_of_its_oxygens_on_Hf": 0.2}, "Lu": {"effective_coordination_number": 5.16, "oxygen_bond_angstrom": 2.176, "share_of_its_oxygens_on_Si": 0.27, "share_of_its_oxygens_on_Hf": 0.45}}, "Si_O_Si_bridges": 40, "oxygens_on_one_Si": 17, "O_O_bonds": 0}, "structure_from_the_learned_potentials": {"cell_angstrom": [10.5, 10.5, 30.0], "elements": "Si O Si O Si O Si Si O O O Si O Si O O O Si O O O O Si O Si O O O O Si O O O O O O Si Si Si Si Si O O O O O Si O O O O O O O O O Si O O O Si Si O O O Si O Si O O Si Si O O Hf Hf O O Hf O Hf O O O O Hf Hf O Hf O Hf O O Hf O O O O O Hf O Hf O O O O Hf O O O O Hf O O Hf O O Hf Hf O O Hf O Hf Hf O Hf O O O Hf O O O Hf O O O O O O Hf Hf O O C C O O O C O O C Lu O Lu C O O O O O O O O C", "tags": "01010000111111011111110110011001001011101000011110000010000101001101001012122112212112211222111221112121111122121111221112221212122122122212122211111111111111111111111", "positions_angstrom": [[3.743, 9.258, 7.296], [4.574, 2.503, 16.62], [0.996, 9.025, 6.454], [3.939, 2.911, 11.259], [5.669, 6.847, 7.462], [3.729, 0.395, 7.51], [1.188, 6.043, 6.135], [9.689, 3.949, 5.904], [9.401, 2.414, 14.013], [10.266, 9.044, 12.05], [8.117, 8.801, 16.177], [8.721, 1.456, 9.37], [0.84, 7.654, 10.116], [1.239, 2.969, 16.314], [6.398, 7.084, 8.887], [6.574, 3.072, 18.941], [6.709, 3.363, 12.289], [0.257, 4.79, 19.977], [0.229, 4.646, 10.021], [9.337, 0.481, 10.528], [6.916, 4.683, 20.892], [2.519, 3.974, 16.572], [3.985, 4.706, 6.256], [0.833, 3.686, 12.523], [4.091, 4.055, 16.172], [5.349, 4.508, 5.331], [6.988, 3.467, 7.164], [8.412, 2.864, 10.127], [8.066, 2.387, 15.805], [10.188, 5.199, 8.569], [9.614, 4.097, 7.531], [0.598, 1.046, 12.475], [8.946, 6.193, 8.854], [3.477, 3.138, 6.495], [0.174, 6.33, 12.122], [4.702, 2.614, 8.577], [7.739, 3.899, 11.217], [6.235, 6.17, 17.31], [4.584, 2.034, 10.122], [4.295, 1.884, 7.192], [10.493, 4.782, 11.643], [2.595, 9.152, 6.147], [4.532, 5.652, 7.507], [8.241, 4.316, 5.198], [0.747, 9.041, 8.065], [1.09, 1.751, 17.358], [10.15, 7.619, 11.256], [7.091, 5.183, 10.44], [8.543, 7.478, 10.849], [8.18, 1.117, 6.16], [0.695, 7.567, 5.788], [9.844, 1.242, 8.169], [0.072, 10.287, 5.966], [0.232, 5.026, 5.318], [1.438, 10.14, 10.346], [2.716, 5.594, 5.731], [6.854, 4.629, 6.013], [5.634, 1.477, 6.38], [7.288, 1.22, 8.571], [4.122, 0.39, 10.155], [9.772, 1.103, 6.518], [0.486, 2.364, 13.404], [5.046, 8.304, 6.959], [3.22, 8.6, 8.689], [8.985, 4.462, 12.056], [7.678, 6.538, 9.775], [6.85, 6.189, 6.523], [1.678, 8.837, 9.354], [0.929, 5.877, 7.746], [10.278, 2.436, 5.72], [0.163, 10.461, 11.329], [7.044, 1.832, 7.075], [4.185, 10.013, 19.114], [3.037, 3.056, 22.789], [5.359, 1.291, 19.43], [1.788, 6.548, 24.375], [5.891, 4.803, 24.799], [1.33, 9.922, 19.086], [2.774, 9.975, 20.626], [0.642, 4.799, 24.802], [1.789, 3.05, 24.375], [8.895, 2.059, 18.413], [8.286, 3.05, 22.79], [4.198, 1.224, 21.111], [5.724, 7.688, 17.249], [9.7, 8.298, 23.271], [7.038, 3.051, 24.376], [3.403, 7.557, 11.594], [2.628, 3.022, 20.755], [0.644, 8.299, 24.796], [4.451, 8.302, 23.271], [5.565, 10.052, 22.986], [4.118, 4.752, 21.191], [5.275, 4.638, 19.579], [0.838, 3.28, 19.545], [0.643, 1.301, 24.798], [8.285, 6.554, 22.789], [9.428, 1.326, 20.982], [0.906, 6.24, 19.388], [5.333, 8.29, 19.278], [3.084, 4.804, 24.747], [8.025, 6.506, 20.534], [0.314, 6.547, 22.986], [4.003, 2.994, 19.263], [4.163, 8.331, 21.097], [1.625, 8.235, 20.87], [8.051, 10.05, 20.63], [9.434, 8.416, 21.146], [0.316, 3.051, 22.985], [3.035, 10.05, 22.788], [6.882, 1.35, 20.811], [9.701, 4.799, 23.272], [1.678, 1.242, 20.745], [4.962, 5.027, 17.227], [0.29, 1.209, 19.169], [1.385, 2.387, 14.756], [8.335, 1.304, 24.747], [1.787, 10.049, 24.372], [0.088, 8.249, 19.449], [9.334, 10.033, 18.962], [5.695, 9.499, 11.084], [9.701, 1.301, 23.272], [5.893, 1.301, 24.801], [7.037, 6.552, 24.374], [8.08, 3.006, 20.483], [3.085, 8.301, 24.746], [2.698, 6.531, 20.74], [3.085, 1.303, 24.74], [6.861, 8.214, 20.651], [8.332, 4.802, 24.744], [4.451, 4.802, 23.272], [9.574, 4.908, 21.19], [8.336, 8.301, 24.747], [8.285, 10.052, 22.79], [8.665, 3.886, 17.256], [5.564, 3.051, 22.987], [3.036, 6.551, 22.789], [5.894, 8.304, 24.798], [5.409, 1.497, 14.791], [0.312, 10.05, 22.986], [9.254, 4.548, 19.005], [4.453, 1.301, 23.27], [7.039, 10.051, 24.376], [5.564, 6.553, 22.984], [4.423, 4.284, 14.647], [5.312, 0.068, 10.726], [8.151, 8.149, 15.194], [4.082, 6.529, 19.293], [6.571, 6.136, 18.943], [3.739, 8.995, 13.382], [3.59, 8.281, 12.477], [1.615, 4.803, 21.118], [5.928, 0.85, 16.884], [1.411, 7.605, 16.392], [8.031, 0.361, 17.334], [9.258, 0.603, 15.352], [4.965, 2.95, 13.127], [5.334, 1.601, 16.032], [5.958, 1.263, 10.84], [7.479, 5.421, 16.604], [10.397, 3.912, 16.38], [6.713, 10.136, 18.987], [0.568, 8.044, 17.055], [2.241, 7.168, 15.714], [8.972, 7.199, 18.984], [8.193, 7.507, 14.261], [8.93, 1.769, 15.049]]}, "structure_after_r2SCAN": {"cell_angstrom": [10.5, 10.5, 30.0], "elements": "Si O Si O Si O Si Si O O O Si O Si O O O Si O O O O Si O Si O O O O Si O O O O O O Si Si Si Si Si O O O O O Si O O O O O O O O O Si O O O Si Si O O O Si O Si O O Si Si O O Hf Hf O O Hf O Hf O O O O Hf Hf O Hf O Hf O O Hf O O O O O Hf O Hf O O O O Hf O O O O Hf O O Hf O O Hf Hf O O Hf O Hf Hf O Hf O O O Hf O O O Hf O O O O O O Hf Hf O O C C O O O C O O C Lu O Lu C O O O O O O O O C", "tags": "01010000111111011111110110011001001011101000011110000010000101001101001012122112212112211222111221112121111122121111221112221212122122122212122211111111111111111111111", "positions_angstrom": [[3.743, 9.258, 7.296], [4.553, 2.454, 16.299], [0.996, 9.025, 6.454], [3.794, 2.898, 11.139], [5.669, 6.847, 7.462], [3.729, 0.395, 7.51], [1.188, 6.043, 6.135], [9.689, 3.949, 5.904], [9.492, 2.395, 13.754], [10.295, 9.066, 12.014], [8.355, 8.602, 15.861], [8.723, 1.464, 9.362], [0.852, 7.642, 10.1], [1.284, 2.921, 16.067], [6.398, 7.084, 8.887], [6.669, 3.042, 18.457], [6.733, 3.385, 12.243], [0.301, 4.697, 19.553], [0.256, 4.666, 9.998], [9.33, 0.474, 10.507], [6.963, 4.601, 20.464], [2.522, 3.966, 16.374], [3.985, 4.706, 6.256], [0.899, 3.73, 12.412], [4.07, 4.021, 15.904], [5.349, 4.508, 5.331], [6.988, 3.467, 7.164], [8.442, 2.881, 10.105], [8.04, 2.248, 15.426], [10.188, 5.199, 8.569], [9.614, 4.097, 7.531], [0.732, 1.065, 12.304], [8.946, 6.193, 8.854], [3.477, 3.138, 6.495], [0.188, 6.364, 12.113], [4.702, 2.614, 8.577], [7.77, 3.926, 11.188], [6.286, 6.119, 16.905], [4.527, 2.001, 10.082], [4.295, 1.884, 7.192], [10.518, 4.828, 11.607], [2.595, 9.152, 6.147], [4.532, 5.652, 7.507], [8.241, 4.316, 5.198], [0.747, 9.041, 8.065], [1.183, 1.643, 17.028], [10.161, 7.638, 11.237], [7.104, 5.198, 10.421], [8.555, 7.506, 10.829], [8.18, 1.117, 6.16], [0.695, 7.567, 5.788], [9.844, 1.242, 8.169], [0.072, 10.287, 5.966], [0.232, 5.026, 5.318], [1.458, 10.134, 10.283], [2.716, 5.594, 5.731], [6.854, 4.629, 6.013], [5.634, 1.477, 6.38], [7.288, 1.22, 8.571], [4.144, 0.343, 10.101], [9.772, 1.103, 6.518], [0.588, 2.37, 13.222], [5.046, 8.304, 6.959], [3.22, 8.6, 8.689], [9.013, 4.505, 12.018], [7.683, 6.558, 9.771], [6.85, 6.189, 6.523], [1.687, 8.816, 9.337], [0.929, 5.877, 7.746], [10.278, 2.436, 5.72], [0.186, 10.459, 11.254], [7.044, 1.832, 7.075], [4.231, 9.946, 18.673], [3.07, 2.98, 22.344], [5.397, 1.216, 18.973], [1.821, 6.472, 23.931], [5.924, 4.726, 24.354], [1.379, 9.825, 18.657], [2.822, 9.892, 20.185], [0.675, 4.722, 24.357], [1.822, 2.974, 23.93], [8.932, 1.915, 17.969], [8.319, 2.973, 22.345], [4.233, 1.144, 20.661], [5.784, 7.631, 16.802], [9.733, 8.222, 22.826], [7.071, 2.974, 23.931], [3.292, 7.765, 11.858], [2.672, 2.936, 20.32], [0.677, 8.222, 24.351], [4.484, 8.226, 22.826], [5.598, 9.976, 22.541], [4.151, 4.687, 20.748], [5.337, 4.577, 19.159], [0.87, 3.185, 19.136], [0.677, 1.224, 24.354], [8.318, 6.477, 22.344], [9.462, 1.248, 20.557], [0.956, 6.134, 18.949], [5.389, 8.223, 18.855], [3.118, 4.728, 24.303], [8.083, 6.428, 20.103], [0.347, 6.47, 22.541], [4.081, 2.925, 18.854], [4.212, 8.261, 20.652], [1.673, 8.142, 20.435], [8.085, 9.956, 20.2], [9.475, 8.323, 20.7], [0.349, 2.974, 22.54], [3.068, 9.973, 22.343], [6.918, 1.279, 20.334], [9.734, 4.722, 22.828], [1.718, 1.152, 20.323], [5.016, 4.965, 16.89], [0.322, 1.096, 18.774], [1.526, 2.349, 14.528], [8.368, 1.228, 24.302], [1.82, 9.972, 23.928], [0.143, 8.15, 19.018], [9.378, 9.92, 18.541], [5.708, 9.529, 11.148], [9.734, 1.225, 22.827], [5.926, 1.224, 24.356], [7.07, 6.475, 23.93], [8.13, 2.926, 20.051], [3.119, 8.224, 24.301], [2.736, 6.437, 20.299], [3.118, 1.226, 24.296], [6.91, 8.142, 20.233], [8.365, 4.725, 24.299], [4.484, 4.726, 22.827], [9.624, 4.863, 20.756], [8.369, 8.225, 24.303], [8.318, 9.976, 22.345], [8.622, 3.756, 16.884], [5.598, 2.975, 22.542], [3.069, 6.475, 22.344], [5.927, 8.227, 24.353], [5.384, 1.408, 14.496], [0.345, 9.973, 22.541], [9.278, 4.412, 18.606], [4.486, 1.224, 22.825], [7.072, 9.975, 23.932], [5.598, 6.476, 22.539], [4.357, 4.295, 14.383], [5.3, 0.076, 10.757], [8.366, 7.961, 14.882], [4.124, 6.464, 18.859], [6.616, 6.109, 18.538], [3.625, 9.418, 13.456], [3.472, 8.593, 12.65], [1.652, 4.714, 20.698], [5.91, 0.802, 16.59], [1.619, 7.401, 15.978], [8.059, 0.22, 16.92], [9.264, 0.489, 14.935], [4.924, 2.925, 12.928], [5.307, 1.542, 15.732], [5.884, 1.306, 10.909], [7.509, 5.345, 16.203], [10.395, 3.779, 16.073], [6.756, 10.024, 18.562], [0.754, 7.87, 16.611], [2.459, 6.952, 15.333], [9.037, 7.088, 18.543], [8.378, 7.32, 13.93], [8.948, 1.674, 14.695]]}, "run_times": ["melt and quench of 2 cells with the learned potential PET-MAD, 64 runs (167 atoms): 2,391 to 5,762 s each on 4 vCPUs (AMD EPYC, Intel Xeon).", "r²SCAN relaxation, 122 runs (167 atoms): 195 to 1,183 s each on 16 vCPUs (AMD EPYC, Intel Xeon).", "HSE06 single point, 4 runs (167 atoms): 502 to 599 s each on 16 vCPUs (AMD EPYC).", "r²SCAN relaxation (167 atoms): 534 s on 16 vCPUs (AMD EPYC)."]}